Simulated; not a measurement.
{"formula": "Cu3Ti2Nb2O12", "space_group": "C2/m", "property": "band gap and magnetic moments under pressure", "method": {"name": "r²SCAN, from cells of slightly less and more volume with the shape and atoms relaxed, at 0 K", "program": "dft", "known_error": "In our tests of r²SCAN on nine mostly stiff crystals without moments, the gap's dE/d ln V was on average 1.0 eV from the measured one and its dE/dP 7 meV per GPa, though a soft crystal's error per GPa can be many times that, and those tests say nothing of a magnet's slopes."}, "notes": ["The remaining notes are on the crystal's structure and ground state.", "r²SCAN can choose the wrong magnetic order, or give one to a crystal that really has none."], "caution": "Some of these results are doubtful; see the notes after them.", "values": {"gap_slope_with_pressure_meV_per_GPa": -2.5, "gap_slope_with_log_volume_eV": 0.58, "least_direct_gap_slope_with_log_volume_eV": 0.62, "log_moment_slope_with_log_volume": 0.25, "hydrostatic_bulk_modulus_GPa": 229}, "structure": {"cell": {"a": 10.455, "b": 7.441, "c": 7.432, "beta": 134.66}, "sites": [["Cu", "2a", 0, 0, 0], ["Cu", "2b", 0, 0.5, 0], ["Cu", "2c", 0, 0, 0.5], ["Ti", "4e", 0.25, 0.25, 0], ["Nb", "4f", 0.25, 0.25, 0.5], ["O", "4i", 0.3158, 0, 0.0038], ["O", "4i", 0.3207, 0, 0.6322], ["O", "8j", 0.0005, 0.1882, 0.6823], ["O", "8j", 0.1883, 0.1819, 0.1878]], "relaxed_in": "r²SCAN", "starting_structure": "a calculated one from the Materials Project"}, "ground_state": {"method": "r²SCAN", "program": "dft", "energy_above_hull_meV_per_atom": 31, "band_gap_eV": 1.09, "magnetic_order": "antiferromagnetic"}, "notes_on_the_results": {"notes": ["With 2% less and more volume (steps of 0.02 in ln V), and the shape and atoms relaxed, in the same magnetic order, the pressure changes by +4.77 and −4.38 GPa, which is a bulk modulus of 229 GPa. Each 1% of volume changes a by 0.36%, b by 0.33% and c by 0.33%, and the angles too.", "The r²SCAN gap changes by −13 meV when squeezed and by +10 meV when stretched, so dE/d ln V is 0.58 eV and dE/dP is −2.5 meV per GPa.", "The least direct gap changes by −14 meV when squeezed and by +11 meV when stretched, so its dE/d ln V is 0.62 eV and its dE/dP is −2.7 meV per GPa.", "The integral of the spin density's size, which is 0.16 μB per atom, changes by −0.51% when squeezed and by +0.49% when stretched, so d ln m/d ln V is 0.25.", "A slope of under 1 eV in the volume is within the method's error, so even its sign is unsure.", "The remaining notes are on the crystal's structure and ground state.", "Without a U, the gap in r²SCAN of a compound with moments on an open d shell can be several times too narrow."]}, "run_times": {"this_property": ["r²SCAN relaxation in a fixed cell, 7 runs (38 atoms, 96 k-points, spin-polarised): from 68 s (3 steps) to 2.7 min (4 steps) on 16 vCPUs, summing to 15 min.", "r²SCAN single point with band energies, 3 runs (38 atoms, 96 k-points, bands at 35 k-points, spin-polarised): 65 to 84 s each on 16 vCPUs (Intel Xeon), summing to 3.8 min.", "Together these used 5.0 vCPU-hours."]}}